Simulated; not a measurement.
{"series": "Loss of iBu from Zr(iBu)Z3 as a radical, in the gas", "what_changes": "the ligand Z, which stays", "about": "These values are gathered from the members' own records, and the series may have further members that aren't given here. A pair of members is compared in the methods that have both. The methods disagree on it if two put it in opposite orders, each by more than any stated margin, and it's otherwise too close to tell if one is within that margin. Signs are counted likewise. A percentage is null where the mean size is within the margin. Agreement between methods doesn't show that they're right.", "quantities": [{"quantity": "the reaction's enthalpy at 298 K, in kJ/mol", "methods_and_checks": ["Single points, in Gaussian bases, on PBE0-D3(BJ) structures, with shared vibrational and spin–orbit terms. CCSD(T) is in a triple-zeta basis, with MP2's correction to quadruple zeta. A member may never have been made. The check that follows covers only the members that are marked as within it. On 30 measured transition metals' bond enthalpies (nearly all to F, Cl or methyl, and none of them to Zr or Hf), ωB97M-V is off by a mean of 18 kJ/mol (4.8%), and passes the marks that were set beforehand."], "members": [{"member": "Zr(iBu)4 (Z = iBu, isobutyl)", "ωB97M-V": 306.1, "PBE0-D3(BJ)": 290.0, "r²SCAN-D4": 277.9, "ωB97M(2)": 305.4}, {"member": "Zr(iBu)Cl3 (Z = Cl)", "ωB97M-V": 283.6, "PBE0-D3(BJ)": 277.2, "r²SCAN-D4": 267.2, "ωB97M(2)": 286.4, "CCSD(T)": 286.5}, {"member": "Zr(iBu)(NMe2)3 (Z = NMe2, dimethylamido)", "ωB97M-V": 299.0, "PBE0-D3(BJ)": 280.9, "r²SCAN-D4": 266.9, "ωB97M(2)": 297.0, "CCSD(T)": 295.4}, {"member": "Zr(iBu)(OMe)3 (Z = OMe, methoxo)", "ωB97M-V": 284.5, "PBE0-D3(BJ)": 271.1, "r²SCAN-D4": 257.6, "ωB97M(2)": 282.5, "CCSD(T)": 283.9}], "agreement": {"margin": 4.0, "all methods": {"on_each_member's_sign": {"agree": 4, "disagree": 0}, "on_each_pair's_order": {"agree": 4, "disagree": 0, "too_close_to_tell": 2}}, "PBE0-D3(BJ) against ωB97M-V": {"on_each_member's_sign": {"agree": 4, "disagree": 0}, "on_each_pair's_order": {"agree": 4, "disagree": 0, "too_close_to_tell": 2}, "mean_difference": -13.5, "mean_absolute_difference_as_percent_of_the_mean_size": 4.6, "mean_absolute_difference_in_changes_between_members_as_percent_of_their_mean_size": 46.1}, "r²SCAN-D4 against ωB97M-V": {"on_each_member's_sign": {"agree": 4, "disagree": 0}, "on_each_pair's_order": {"agree": 4, "disagree": 0, "too_close_to_tell": 2}, "mean_difference": -25.9, "mean_absolute_difference_as_percent_of_the_mean_size": 8.8, "mean_absolute_difference_in_changes_between_members_as_percent_of_their_mean_size": 59.0}, "ωB97M(2) against ωB97M-V": {"on_each_member's_sign": {"agree": 4, "disagree": 0}, "on_each_pair's_order": {"agree": 5, "disagree": 0, "too_close_to_tell": 1}, "mean_difference": -0.475, "mean_absolute_difference_as_percent_of_the_mean_size": 0.6, "mean_absolute_difference_in_changes_between_members_as_percent_of_their_mean_size": 19.1}, "CCSD(T) against ωB97M-V": {"on_each_member's_sign": {"agree": 3, "disagree": 0}, "on_each_pair's_order": {"agree": 2, "disagree": 0, "too_close_to_tell": 1}, "mean_difference": -0.433, "mean_absolute_difference_as_percent_of_the_mean_size": 0.8, "mean_absolute_difference_in_changes_between_members_as_percent_of_their_mean_size": 42.2}}}, {"quantity": "the length of the bond that breaks, in Å", "methods_and_checks": ["Relaxed in PBE0-D3(BJ), in the DFT code. On 33 measured gas-phase bond lengths, PBE0-D3(BJ) is off by a mean of 0.009 Å (0.5%), and passes the marks that were set beforehand."], "members": [{"member": "Zr(iBu)4 (Z = iBu, isobutyl)", "PBE0-D3(BJ)": 2.228}, {"member": "Zr(iBu)Cl3 (Z = Cl)", "PBE0-D3(BJ)": 2.16}, {"member": "Zr(iBu)(NMe2)3 (Z = NMe2, dimethylamido)", "PBE0-D3(BJ)": 2.27}, {"member": "Zr(iBu)(OMe)3 (Z = OMe, methoxo)", "PBE0-D3(BJ)": 2.254}]}]}